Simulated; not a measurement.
{"formula": "BaSn2F11", "space_group": "Cmmm", "property": "relaxed structure and formation energy", "method": {"name": "r²SCAN", "program": "dft", "known_error": "On oxides and halides in our tests, it missed measured formation enthalpies by 0.07 eV per atom and volumes by 1% on average. Its competing phases and elements may have used any of our builds. Put on one zero, their energies agreed within 0.13 meV per atom in nine of ten, but about one magnetic run in fifty ended in another state."}, "notes": ["A learned potential took the relaxation's first steps, and DFT finished it. No distortion of lower symmetry was looked for, except any that an order of spins or orbitals brings, so the crystal may be unstable against one.", "The values with spin–orbit coupling rest on a further run, with no atom moved and the spins started along c. All the others leave it out.", "The hull is built from a list of measured and predicted phases of these elements, in the same method. Most of those were relaxed by a learned potential and then loosely by DFT, which in a few left the potential's cell as it was.", "A label such as F1 counts that element's sites, in the structure's order.", "The formation energy is relative to bcc Ba, grey Sn and F₂ molecules.", "Our list of phases has no other structure of this formula, so none was compared.", "Where the moments lie on non-metals, the gap in r²SCAN can be far narrower than a hybrid functional's.", "r²SCAN can choose the wrong magnetic order, or give one to a crystal that really has none."], "caution": "Some of these results are doubtful; see the notes after them.", "structure": {"cell": {"a": 7.845, "b": 11.577, "c": 5.826}, "sites": [["Ba", "2a", 0, 0, 0], ["Sn", "4f", 0.25, 0.25, 0.5], ["F", "2c", 0.5, 0, 0.5], ["F", "4j", 0, 0.3054, 0.5], ["F", "16r", 0.1906, 0.1382, 0.2654]], "relaxed_in": "r²SCAN", "before_relaxation": {"source": "a calculated one from the Alexandria database", "space_group": "Ibam", "cell": {"a": 8.001, "b": 10.485, "c": 12.078}, "sites": [["Ba", "4a", 0, 0, 0.25], ["Sn", "8j", 0.1385, 0.315, 0], ["F", "4d", 0.5, 0, 0], ["F", "8j", 0.1233, 0.7111, 0], ["F", "16k", 0.1041, 0.1904, 0.1228], ["F", "16k", 0.2474, 0.4192, 0.1175]]}}, "values": {"formation_energy_eV_per_atom": -2.815, "energy_above_hull_meV_per_atom": 51, "cohesive_energy_eV_per_atom": 4.12, "band_gap_eV": 2.37, "gap_is_direct": true, "least_direct_gap_eV": 2.37, "density_g_per_cm3": 3.66, "volume_Å3_per_atom": 18.9, "magnetic_order": "ferromagnetic", "kind_of_order_is_decided_in_this_method": false, "net_moment_μB_per_formula_unit": 1.0, "formation_energy_with_spin_orbit_eV_per_atom": -2.811, "band_gap_with_spin_orbit_eV": 2.37, "dimensions_of_bonding": 3, "is_polar": false, "nearest_neighbours_Å": {"Sn–F": 1.94, "F–F": 2.25, "Ba–F": 2.68}, "neighbours": {"Ba": "8 F at 2.68 Å [BaF₈ cube]", "Sn": "6 F (4 at 1.94 and 2 at 2.06 Å) [SnF₆ octahedron]", "F1": "2 F at 2.25 Å (180° apart)", "F2": "2 Sn at 2.06 Å (144° apart)", "F3": "1 Sn at 1.94 Å and 1 Ba at 2.68 Å"}, "shortest_distances_of_other_pairs_Å": {"Sn–Sn": 3.92}, "lowest_mixture_of_other_formulas": [{"formula": "BaSnF6", "space_group": "R-3", "share_of_atoms": 0.571, "formation_energy_eV_per_atom": -3.37, "structure_is_from": "the Materials Project"}, {"formula": "SnF4", "space_group": "I4/mmm", "share_of_atoms": 0.357, "formation_energy_eV_per_atom": -2.623, "structure_is_from": "the Materials Project"}, {"formula": "F2", "space_group": "C2/c", "share_of_atoms": 0.071, "formation_energy_eV_per_atom": -0.048, "structure_is_from": "the Materials Project"}], "energy_above_that_mixture_meV_per_atom": 51}, "notes_on_the_results": {"notes": ["The lowest orders that were compared lie within 1 meV per magnetic atom of each other, so in this method the crystal would order only below about 10 K, if at all, unless other pairs of spins couple more strongly.", "The crystal's relaxation moved far from the starting structure.", "The crystal's relaxation began in space group Ibam with 28 atoms in the primitive cell, and ended within 0.03 Å of the higher symmetry of space group Cmmm.", "Through its 8 F, Ba shares corners with 8 Sn. Through its 6 F, Sn shares corners with 4 Ba and 2 Sn (Sn–F–Sn 144°).", "The magnetic order is undecided, since the lowest states are too close to rank with confidence.", "The band gap is direct, at the zone-boundary point k = (0, 1, 0). Both edges of the gap belong to the minority spin. Here k is in the reciprocal axes of the conventional cell."]}, "run_times": {"relaxation_and_ground_state": ["The learned potential PET-MAD, first guess at the structure, which DFT may not use (28 atoms): 12 s on 4 vCPUs (Intel Xeon).", "r²SCAN single point, 4 runs (28 atoms): from 13 s (3×3×3 k-mesh, light settings) to 30 s (3×3×3 k-mesh, spin-polarised) on 4 vCPUs (AMD EPYC), summing to 90 s.", "r²SCAN single point, 14 runs (spin-polarised): from 7 s (28 atoms, 3×3×3 k-mesh, light settings) to 32 s (56 atoms, 36 k-points, light settings) on 16 vCPUs (AMD EPYC), summing to 3.9 min.", "r²SCAN relaxation, 7 runs (spin-polarised): from 21 s (28 atoms, 3×3×3 k-mesh, 4 steps) to 70 s (28 atoms, 75 k-points, 13 steps) on 16 vCPUs (AMD EPYC), summing to 4.8 min.", "r²SCAN single point with band energies, 2 runs (14 atoms, 160 k-points, spin-polarised): 14 s (bands at 15 k-points) and 19 s (bands at 57 k-points) on 16 vCPUs (AMD EPYC).", "r²SCAN single point with band energies (14 atoms, 24 k-points, bands at 12 k-points, spin-polarised): 17 s on 4 vCPUs (AMD EPYC).", "r²SCAN+SOC single point with band energies (14 atoms, 24 k-points, bands at 12 k-points): 17 s on 16 vCPUs (AMD EPYC).", "Together these used 2.7 vCPU-hours."]}}